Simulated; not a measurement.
{"formula": "Zr3Ti2Co3", "space_group": "Cmcm", "property": "Bader charges", "method": {"name": "r²SCAN, with Bader's analysis of the density", "program": "our DFT code", "known_error": "In our tests on over 100 crystals, our DFT code's and VASP's mean charges of an element differed by 0.01 e in the median, and by about 0.3 e at most, in perchlorates, where our DFT code's match a calculation with all the electrons."}, "notes": ["Sites are numbered by element in the order of the structure's list, and are given only where an element's atoms differ by 0.05 e or more.", "A Bader charge is not an oxidation state: in a salt it's usually smaller, and in an alloy it also counts how the atoms share the space.", "Our own script averages the atoms' charges, and gives any maximum of the density on a bond between two like atoms of a non-metal or metalloid to those atoms.", "Electrons between the atoms, as in an electride, count as an atom's unless the density has a maximum there.", "The remaining notes are on the crystal's structure and ground state.", "r²SCAN puts the magnetic metals Cr, Fe and Co too low in energy beside many of their compounds, so one that has been made can seem unstable, most of all where that element is among its competing phases.", "r²SCAN can give a metal moments that are too large, or that the real one lacks, and can choose the wrong order."], "values": {"mean_charges_e": {"Zr": 1.15, "Ti": 1.0, "Co": -1.81}, "charges_of_unlike_sites_e": {"Zr1": 0.98, "Zr2": 1.23, "Co1": -2.01, "Co2": -1.71}, "mean_basin_volumes_Å3": {"Zr": 16.3, "Ti": 11.8, "Co": 20.0}}, "structure": {"cell": {"a": 3.338, "b": 11.138, "c": 14.259}, "sites": [["Zr", "4c", 0, 0.157, 0.25], ["Zr", "8f", 0, 0.4539, 0.1284], ["Ti", "8f", 0, 0.2717, 0.5816], ["Co", "4c", 0, 0.8485, 0.25], ["Co", "8f", 0, 0.0985, 0.0342]], "relaxed_in": "r²SCAN", "starting_structure": "a calculated one from the Alexandria database"}, "ground_state": {"method": "r²SCAN", "program": "our DFT code", "energy_above_hull_meV_per_atom": 97, "magnetic_order": "antiferromagnetic"}, "run_times": {"this_property": ["Our DFT code, r²SCAN single point with Bader charges (16 atoms, 384 k-points, spin-polarised): 4.5 min on 16 vCPUs (AMD EPYC)."]}}